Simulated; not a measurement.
{"formula": "Cu2GeTeS2", "space_group": "Imm2", "property": "surface energy and band edges", "of": {"face": "(0 1 0)", "termination": "Cu, with S at 0.16 Å beneath it as cut"}, "method": {"name": "r²SCAN on a slab, with HSE06 for the band edges that are marked so", "program": "dft", "known_error": "In our tests on ten faces, ionisation energies were on average 0.4 eV off in HSE06 and 0.8 in r²SCAN, and up to 1.1 and 1.7 too low (MgO), and seven faces' affinities 0.3 and 0.4 eV off on average, and up to 0.9 and 1.2; the surface energy is untested."}, "notes": ["The cut breaks 9.2 Cu–S (2.30 Å) bonds per nm², for the two new faces together.", "The slab is bare and stoichiometric. A learned potential (PET-OMat) chose its cut and starting positions, from which r²SCAN relaxed it, with its middle held. A reconstruction may have been missed.", "The values leave out spin–orbit coupling.", "The remaining notes are on the crystal's structure and ground state.", "r²SCAN puts Cu's and Ag's filled d levels too high, so such a compound's gap is typically 0.6 to 1.1 eV too narrow, and can close."], "values": {"surface_energy_J_per_m2": 0.4, "ionisation_energy_eV": 4.57, "electron_affinity_eV": 4.23, "ionisation_energy_hse06_eV": 5.08, "electron_affinity_hse06_eV": 4.08, "gap_at_face_eV": 0.34, "tensile_surface_stress_averaged_over_directions_N_per_m": -1.0, "outer_atoms_move_out_from_slab_middle_A": {"Cu": -0.48}}, "structure": {"cell": {"a": 3.933, "b": 11.466, "c": 5.55}, "sites": [["Cu", "4d", 0, 0.3153, 0], ["Ge", "2a", 0, 0, 0.0869], ["Te", "2b", 0, 0.5, 0.2739], ["S", "4d", 0, 0.1706, 0.2858]], "relaxed_in": "r²SCAN", "starting_structure": "a calculated one, made by putting other elements into a structure from the Materials Project or the Crystallography Open Database and relaxing it with the learned potential PET-OMat", "slab": {"atoms": 24, "thickness_A": 22.9, "surface_cell": {"a": 3.93, "b": 5.55, "gamma": 90.0}}}, "ground_state": {"method": "r²SCAN", "program": "dft", "energy_above_hull_meV_per_atom": 25, "magnetic_order": "none"}, "run_times": {"this_property": ["The learned potential PET-OMat, first guess at the structure, which DFT may not use (6 atoms): 9 s on 4 vCPUs (Intel Xeon).", "The learned potential PET-OMat, screening and relaxations of candidate slabs, 5 runs (at most 128 atoms): from 43 s (1 face) to 3.1 min (14 faces) on 16 vCPUs, summing to 6.7 min.", "r²SCAN single point, 14 runs: from 32 s (24 atoms, 48 k-points, cell with vacuum) to 6.5 min (72 atoms, 50 k-points, cell with vacuum) on 16 vCPUs, summing to 24 min.", "r²SCAN single point, 8 runs: from 10 s (6 atoms, 275 k-points) to 87 s (18 atoms, 48 k-points, cell with vacuum) on 4 vCPUs, summing to 5.1 min.", "r²SCAN relaxation in a fixed cell, 5 runs (cell with vacuum): from 20 s (18 atoms, 24 k-points, 4 steps) to 5.2 min (72 atoms, 21 k-points, 5 steps) on 16 vCPUs (Intel Xeon), summing to 10 min.", "r²SCAN single point with band energies (24 atoms, 48 k-points, bands at 33 k-points, cell with vacuum): 34 s on 16 vCPUs (Intel Xeon).", "r²SCAN single point with band energies, 2 runs (6 atoms, bands at 1 k-point): 14 s (135 k-points) and 20 s (144 k-points) on 4 vCPUs.", "HSE06 single point with band energies (6 atoms, 135 k-points, bands at 5 k-points): 26 s on 16 vCPUs (Intel Xeon).", "HSE06 single point, 2 runs (cell with vacuum): 41 s (18 atoms, 15 k-points) and 9.1 min (48 atoms, 8 k-points) on 16 vCPUs (Intel Xeon).", "Together these used 14 vCPU-hours.", "These runs were for 6 cuts of its faces together."]}}